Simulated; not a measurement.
{"formula": "Cu15Zn4In", "space_group": "P4/mmm", "property": "orbital make-up of the electronic states", "method": {"name": "r²SCAN, with Löwdin's projections of the states", "program": "our DFT code", "known_error": "In our tests on 61 crystals, our DFT code and VASP agreed within 0.05 eV on a centre and 1 point on a share nine times in ten, but another choice of orbitals often changes a share by 10 to 60% of itself, and typically moves a centre by 0.1 eV, or by 0.3 for an early metal's d and 0.7 for a metal's p."}, "notes": ["Our DFT code projects the states on free atoms' orbitals, made orthogonal by Löwdin's method, and our own script averages over energy, so counts and shares are approximate.", "A shell's centre is the mean energy of the middle 80% of its filled states, over all its element's atoms, and its marks are the means around their 10% and 90% points. Its count includes its share of the bonds, so a formally empty shell has one too.", "In our tests against measurement (in arXiv:1505.05245 and arXiv:2007.11150), r²SCAN put the d states of Zn and Cd 1.6 to 3.2 eV too high.", "Energies are from the Fermi level, and states are counted down to −12 eV, or −17 for Zn 3d, In 5s and In 5p. A shell may have gaps between its marks, so its centre is a mean and needn't be a level. Weight in a distant band can pull a mark far out, and the centre too.", "Densities of states are of both spins, and are converged to about 5%, except beside narrow peaks and in dips. Those at the Fermi level are averaged over about 0.1 eV, so beside a steep edge they take in its tail.", "These states are calculated without spin–orbit coupling, which would split In 5p."], "caution": "Some of these results are doubtful; see the notes after them.", "values": {"filled_shells": {"Cu 3d": {"electrons_per_atom": 9.8, "centre_eV": -3.24, "lower_mark_eV": -4.5, "upper_mark_eV": -2.2}, "Zn 3d": {"electrons_per_atom": 10.0, "centre_eV": -7.72, "lower_mark_eV": -7.9, "upper_mark_eV": -7.0}, "In 5s": {"electrons_per_atom": 1.3, "centre_eV": -6.57, "lower_mark_eV": -9.7, "upper_mark_eV": -1.4}, "In 5p": {"electrons_per_atom": 2.8, "centre_eV": -4.06, "lower_mark_eV": -7.8, "upper_mark_eV": -0.6}}, "states_at_the_fermi_level_per_eV_per_atom": 0.27, "mean_states_per_eV_per_atom_in_ranges_from_the_fermi_level": {"−1.5 to 0 eV": 0.28, "−0.3 to 0 eV": 0.28, "0 to 0.3 eV": 0.29, "0 to 1.5 eV": 0.25}, "shares_at_the_fermi_level_percent": {"Cu 3d": 25, "In 5p": 8, "In 5s": 2, "the rest": 66}, "states_at_the_fermi_level_per_eV_per_atom_of_its_element": {"Cu 3d": 0.088, "Zn 3d": 0.006, "In 5s": 0.083, "In 5p": 0.41}}, "structure": {"cell": {"a": 3.681, "c": 18.145}, "sites": [["Cu", "1a", 0, 0, 0], ["Cu", "2e", 0, 0.5, 0.5], ["Cu", "2g", 0, 0, 0.2078], ["Cu", "2g", 0, 0, 0.4027], ["Cu", "4i", 0, 0.5, 0.1096], ["Cu", "4i", 0, 0.5, 0.3052], ["Zn", "2h", 0.5, 0.5, 0.2073], ["Zn", "2h", 0.5, 0.5, 0.4026], ["In", "1c", 0.5, 0.5, 0]], "relaxed_in": "r²SCAN", "starting_structure": "a calculated one from the Alexandria database"}, "ground_state": {"method": "r²SCAN", "program": "our DFT code", "energy_above_hull_meV_per_atom": 15, "magnetic_order": "none"}, "notes_on_the_results": {"notes": ["Within 1.5 eV of the Fermi level the density of states, per eV and atom and averaged over about 0.1 eV, is highest (0.38) at −0.75 eV. Within 1.5 eV of the Fermi level it is lowest (0.21) at −1.15 eV.", "The rest of the states lies in shells that aren't named, such as most elements' outer s, or in no orbital, as between the atoms. At the Fermi level it is so large that the named shells are a poor description. Most metals' empty p shells aren't projected on, so their neighbours' counts and shares take in part of that weight."]}, "run_times": {"this_property": ["Our DFT code, r²SCAN single point with density of states (20 atoms, 300 k-points, 1,296-point k-mesh for the density of states): 67 s on 16 vCPUs (Intel Xeon)."]}}